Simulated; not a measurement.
{"formula": "Ca2ScAlSe5", "space_group": "Cmc2_1", "property": "refractive index and optical absorption", "method": {"name": "r²SCAN by independent particles, moved to HSE06's gap, without excitons, local fields, phonons or spin–orbit coupling", "program": "dft", "known_error": "In our tests on 54 crystals with direct gaps over 1.2 eV, it missed the refractive index measured below the gap by 3% on average, while Abbe numbers were about a quarter too high, and absorption near the edge was often only half the measured."}, "notes": ["The onsets share the error of HSE06's gap. In our tests on 150 semiconductors to which it gave 1 to 4 eV, HSE06 missed the measured gap by 0.3 eV on average, and was up to about 1 eV too narrow in ionic ones.", "The remaining notes are on the crystal's structure and ground state.", "The gap in r²SCAN is typically 20 to 30% too narrow, by our tests."], "caution": "Some of these results are doubtful; see the notes after them.", "structure": {"cell": {"a": 3.927, "b": 17.604, "c": 12.599}, "sites": [["Ca", "4a", 0, 0.1137, 0], ["Ca", "4a", 0, 0.1291, 0.351], ["Sc", "4a", 0, 0.2094, 0.6434], ["Al", "4a", 0, 0.4393, 0.2423], ["Se", "4a", 0, 0.0474, 0.6325], ["Se", "4a", 0, 0.2888, -0.0012], ["Se", "4a", 0, 0.309, 0.2967], ["Se", "4a", 0, 0.3573, 0.6699], ["Se", "4a", 0, 0.4977, 0.9044]], "relaxed_in": "r²SCAN", "starting_structure": "a calculated one from the Alexandria database"}, "values": {"refractive_index_at_long_wavelengths": 2.48, "electronic_permittivity": 6.15, "refractive_index_at_589_nm": 2.65, "refractive_index_at_589_nm_by_polarisation": {"along a": 2.68, "along b": 2.63, "along c": 2.65}, "birefringence_at_long_wavelengths": 0.026, "birefringence_at_589_nm": 0.054, "abbe_number": null, "onset_of_direct_absorption_at_1_per_μm_eV": 2.83, "onset_above_band_gap_eV": 0.48, "onset_of_direct_absorption_at_10_per_μm_eV": 3.5, "direct_absorption_at_589_nm_per_μm": 0, "efficiency_of_an_ideal_solar_cell_0.5_μm_thick_by_direct_absorption_percent": 6.1}, "ground_state": {"method": "r²SCAN", "program": "dft", "energy_above_hull_meV_per_atom": 34, "magnetic_order": "none"}, "notes_on_the_results": {"notes": ["Every transition is moved up by 0.56 eV, which makes the least direct gap 2.49 eV, as in HSE06. The band gap in HSE06 is 2.34 eV, and without phonons nothing is absorbed between the two.", "The transition across r²SCAN's least direct gap, at Γ, is forbidden or nearly so: its Kane energy 2|p|²/m is under 0.01 eV. The first transition at that point whose mean Kane energy is 1 eV or more lies 1.04 eV higher.", "Direct absorption that is under 1 per μm, but can still matter in a thick piece, begins at the least direct gap of 2.49 eV.", "Some polarisation reaches 1 per μm at 2.77 eV, and at 3.27 eV all of them do, a spread of 0.49 eV. By axis, it is first reached at 2.86 eV along a, 3.27 eV along b and 2.77 eV along c.", "Up to 9 eV, the mean ε₂, smoothed by 0.1 eV, has peaks of 0.89 at 3.0 eV, 6.2 at 4.0 eV and 11 at 6.2 eV.", "The mean index rises by 0.1697 from 656 to 486 nm, for an Abbe number of 9.7, which doesn't count, since the crystal absorbs at or near those wavelengths.", "Sunlight (AM1.5G) offers 8.3 mA/cm² above the band gap of 2.34 eV, of which a film 500 nm thick on a mirror, with no reflection at its front, absorbs 3.3 by direct transitions. With only the radiative loss of a perfect absorber with that gap, a film's efficiency would be 6.1%.", "Spin–orbit coupling, which is left out, narrows the band gap by 0.08 eV, and may move the onsets by as much."]}, "run_times": {"this_property": ["HSE06 single point with band energies (18 atoms, 24 k-points, bands at 2 k-points): 34 s on 16 vCPUs (AMD EPYC).", "r²SCAN single point with independent-particle optics (18 atoms, 81 k-points, 224 bands, k·p interpolation between the k-points): 2.8 min on 4 vCPUs (AMD EPYC).", "r²SCAN single point with independent-particle optics (18 atoms, 81 k-points, 1 k-point for the optics, 61 empty bands): 77 s on 4 vCPUs (AMD EPYC).", "Together these used 25 vCPU-minutes."]}}